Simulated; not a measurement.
{"formula": "SnHPO4", "space_group": "P2_1/c", "property": "refractive index and optical absorption", "method": {"name": "r²SCAN+rVV10 by independent particles, moved to HSE06's gap, without excitons, local fields, phonons or spin–orbit coupling", "program": "dft", "known_error": "In our tests on 54 crystals with direct gaps over 1.2 eV, it missed the refractive index measured below the gap by 3% on average, while Abbe numbers were about a quarter too high, and absorption near the edge was often only half the measured."}, "notes": ["Local fields would lower the index and the absorption most for light polarised perpendicular to its layers. In our tests on four layered semiconductors, that index less the one within the layers was 0.2 to 0.6 too high, so a large birefringence may be half the real one, and a small one many times too small or of the wrong sign.", "Coordinates of k are in the reciprocal axes of the conventional cell.", "The remaining notes are on the crystal's structure and ground state.", "The gap in r²SCAN+rVV10 is typically 20 to 30% too narrow, by our tests."], "structure": {"cell": {"a": 4.595, "b": 13.431, "c": 5.753, "beta": 98.37}, "sites": [["Sn", "4e", 0.0609, 0.1552, 0.119], ["H", "4e", 0.4118, 0.0131, 0.7093], ["P", "4e", 0.4184, 0.6506, 0.9251], ["O", "4e", 0.186, 0.7183, 0.7864], ["O", "4e", 0.3127, 0.2135, 0.4658], ["O", "4e", 0.3039, 0.59, 0.1151], ["O", "4e", 0.4878, 0.0805, 0.7699]], "relaxed_in": "r²SCAN+rVV10", "starting_structure": "a measured one from the Crystallography Open Database"}, "values": {"refractive_index_at_long_wavelengths": 1.84, "electronic_permittivity": 3.39, "refractive_index_at_589_nm": 1.88, "refractive_index_at_589_nm_by_polarisation": {"at 20° from a": 1.86, "along b": 1.87, "at 28° from c": 1.9}, "birefringence_at_long_wavelengths": 0.039, "birefringence_at_589_nm": 0.042, "abbe_number": 32, "onset_of_direct_absorption_at_1_per_μm_eV": 5.06, "onset_above_band_gap_eV": 0.61, "onset_of_direct_absorption_at_10_per_μm_eV": 5.56, "direct_absorption_at_589_nm_per_μm": 0, "efficiency_of_an_ideal_solar_cell_0.5_μm_thick_by_direct_absorption_percent": 0.0}, "ground_state": {"method": "r²SCAN+rVV10", "program": "dft", "energy_above_hull_meV_per_atom": 0, "magnetic_order": "none"}, "notes_on_the_results": {"notes": ["Every transition is moved up by 0.74 eV, which makes the least direct gap 4.45 eV, as in HSE06. That is also its band gap.", "The transition across r²SCAN+rVV10's least direct gap, at the zone-boundary point k = (0.5, 0, 0), is forbidden or nearly so: its Kane energy 2|p|²/m is under 0.01 eV. The first transition at that point whose mean Kane energy is 1 eV or more lies 0.90 eV higher.", "Direct absorption that is under 1 per μm, but can still matter in a thick piece, begins at the least direct gap of 4.45 eV.", "Some polarisation reaches 1 per μm at 5.00 eV, and at 5.35 eV all of them do, a spread of 0.35 eV. The first polarisation lies along b and the last at 14° from c, 90° apart.", "Up to 11 eV, the mean ε₂, smoothed, has a peak of 4.9 at 6.3 eV.", "The onsets share the error of HSE06's gap. In our tests on crystals other than halides to which it gave 4 to 6 eV, HSE06 missed 14 measured band gaps by 0.4 eV on average, nearly always too narrow, and 28 edges of absorption by as much, either way."]}, "run_times": {"this_property": ["HSE06 single point with band energies (28 atoms, 16 k-points, bands at 3 k-points): 21 s on 16 vCPUs (AMD EPYC).", "r²SCAN+rVV10 single point with independent-particle optics, 2 runs (28 atoms, 56 k-points): 22 s (1 k-point for the optics, 47 empty bands) and 4.0 min (79 empty bands) on 16 vCPUs (AMD EPYC).", "Together these used 75 vCPU-minutes."]}}